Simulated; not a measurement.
{"formula": "CdHfBr6", "space_group": "P-31c", "property": "spin–orbit splittings at the band edges", "method": {"name": "r²SCAN with spin–orbit coupling", "program": "dft", "known_error": "In our tests on 11 semiconductors with no atom heavier than tellurium, r²SCAN's split-off energies were typically 5% under the measured ones (in Carrier and Wei, arXiv:cond-mat/0403409), while its gaps are usually too narrow, and its spin splittings have had only one test against measurement (Sakano et al., arXiv:1205.3005)."}, "notes": ["The bands, and so the gap, were made self-consistent with spin–orbit coupling, with no atom moved.", "The crystal has an inversion, which with time reversal keeps every level twofold, so no band's spins are split.", "The remaining notes are on the crystal's structure and ground state.", "The gap of a halide in r²SCAN+rVV10 is typically 25 to 35% too narrow, by our tests.", "With spin–orbit coupling a gap in r²SCAN+rVV10 is usually too narrow, so it needn't be nearer the real one than the gap without."], "structure": {"cell": {"a": 6.757, "c": 12.451}, "sites": [["Cd", "2a", 0, 0, 0.25], ["Hf", "2c", "1/3", "2/3", 0.25], ["Br", "12i", 0.0222, 0.3509, 0.1264]], "relaxed_in": "r²SCAN+rVV10", "starting_structure": "a calculated one, made by putting other elements into a structure from the Materials Project or the Crystallography Open Database and relaxing it with the learned potential PET-OMat"}, "values": {"r²SCAN_gap_without_the_coupling_eV": 3.31, "r²SCAN_gap_with_the_coupling_eV": 3.17, "valence_top_at": "Γ", "conduction_bottom_at": "Γ", "valence_spin_splitting_meV": 0, "valence_spin_splitting_coefficient_α_eV_Å": 0, "conduction_spin_splitting_meV": 0, "conduction_spin_splitting_coefficient_α_eV_Å": 0}, "ground_state": {"method": "r²SCAN+rVV10", "program": "dft", "energy_above_hull_meV_per_atom": 0, "magnetic_order": "none"}, "notes_on_the_results": {"notes": ["Without the coupling, neither edge is a threefold level that lies clear of the other bands, so no split-off energy is given."]}, "run_times": {"this_property": ["r²SCAN single point, 2 runs (16 atoms): 11 s (32 k-points) and 14 s (75 k-points) on 4 vCPUs (Intel Xeon).", "r²SCAN single point with band energies, 2 runs (16 atoms, 32 k-points): 5 s (bands at 39 k-points) and 7 s (bands at 25 k-points) on 16 vCPUs.", "r²SCAN+SOC single point with band energies (16 atoms, 32 k-points, with a search for the band edges over many further k-points): 18 s on 16 vCPUs (Intel Xeon).", "Together these used 9.7 vCPU-minutes."]}}